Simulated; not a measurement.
{"series": "Guests put into the same voids of amorphous Ta₇₅Si₂₅, in which only the guest changes", "guest": "Sn", "host": "amorphous Ta₇₅Si₂₅", "what": "One extra Sn atom, put in turn into each cell's roomiest void and the roomiest that lies 4.5 Å or more from that, and the lowest way that was found out of the place in which it comes to rest. That can be the site of a host atom, which it has pushed away. These are single hops, often uphill or with neighbours moving too, and not a path across the film.", "method": "Plane-wave PAW DFT in our DFT code, in neutral cells at the host's own lattice, with a Gaussian smearing of 0.1 eV and no vibrational terms. r²SCAN relaxed the atoms to about 0.025 eV/Å, and ran climbing-image elastic bands to 0.06, at the one k-point (¼, ¼, ¼) and without the program's default test that a top has only one unstable direction. Its energies are single points with a search for lower electronic states, on a shifted 2×2×2 mesh, with a smooth cutoff centred on 510 eV, and are extrapolated to no smearing. PBEsol and RPBE have the same structures, scaled to the host's volume in that functional, with no relaxation or search of their own, so a very low barrier can come out negative. They start from r²SCAN's state, or for a foreign guest from V to Ni afresh, with a moment on it.", "search": "The learned potential PET-MAD-S 1.6 let the guest fall, up to six times, to any lower state that it found within 2 Å or behind a barrier under 0.3 eV. It then pulled it in up to 16 directions until it rested in a well 2 Å or more away, and relaxed up to six of those paths. r²SCAN ran up to four of the lowest. From r²SCAN's start, another learned potential then made bands to up to 32 points around the guest, and r²SCAN ran up to three of the lowest. Where r²SCAN met a lower start, both searches proposed again from there, for up to six rounds in all. r²SCAN's lowest band from the last start that moves the guest 1.8 Å or more is given, with any that ends in a well preferred. In 1 of the voids a like guest's result pointed to a much lower path or site, so its path, or its whole structure with this guest in its place, was tried too, with more rounds from any lower start. ", "definitions": "The solution energy is the cell's with the guest, less the host's and that of an atom of the guest's element. Where the host relaxed to a lower state once the guest was taken out, that state is the reference (host_settled_by_eV). The barrier is the path's top over its start, and the top over the element is the sum of those two. Any settling of the glass along the path counts in its top and end. An element's reference is its crystal, relaxed in each functional: white (β) Sn. A rate is (kT/h) exp(−barrier/kT), with that prefactor assumed, for a guest that is already at the start. It ignores the hop back, and so is no rate of diffusion. Neighbours lie within 0.45 Å of the sum of the two covalent radii. Charges and volumes are Bader's, and are null where the program warned of unstable basins at or beside the guest, and for Be, whose charges proved erratic. Moments are Hirshfeld's, and in a host that is otherwise no magnet a small one on the cell alone may be an artefact. atoms_near lists those within 3.6 Å of the guest, by their x, y and z from it in Å. band is at the one k-point, and gives each image's distance of the guest from its start in Å, and its energy in eV. Of the other bands, an unfinished one was usually stopped as too high, so its top is no saddle, and one to no well ends under 0.05 eV below its top. band's_warnings are the program's own codes. estimated_change_at_a_relaxed_volume_eV comes from the pressures and the bulk modulus, and isn't included in any value.", "lab_check": "This missed its check. It rests on three loose measurements of Cu's activation energy, with a mark of 25% on average. The last probably includes the energy of solution, and our mean top over the element is 58% under it. We found no value that we could use for amorphous Ta–N, Ta–Si–N, Ti–Si–N, W–N or a carbide. In 32 scored cases in metallic glasses the same barrier was on average 53% off, and too low in all. So these single hops' barriers and rates shouldn't be taken for those of long-range diffusion. No solution energy was checked.", "known_errors": "Sites differ, so in nitrides and carbides a case's mean solution energy has a standard error of about 0.24 eV (34% of its typical size), and its mean barrier one of 0.23 eV (18%). In other hosts those are 0.16 eV (26%) and 0.18 eV (16%). A missed path leaves a barrier too high, and a missed site leaves a solution energy too high and usually its barrier too low. A settling of the glass that no run exposed counts as binding, and leaves a solution energy too low. The later rounds of the search lowered the first round's top by over 0.1 eV in 161 of 791 voids. In 5% of hops the motion across the top is chiefly the host's, so the barrier of the guest's own step may differ. In 15 cases, a search twice as hard from another seed moved 90 solution energies by a mean of 0.24 eV (31% of their mean size): 22 down and 14 up by over 0.1 eV, and at worst by 2.0. It moved 88 barriers by a mean of 0.29 eV (22% of their mean size): 22 down and 24 up by over 0.1 eV, and at worst by 2.5. It moved those 15 cases' mean barriers by a mean of 0.16 eV (12% of their mean size). Going from the one k-point to the mesh moved 1309 barriers of voids and vacancies by a mean of 0.05 eV (5% of their mean size), and a 3×3×3 mesh then moved 16 voids' barriers by a mean of 0.02 eV (1% of their mean size). VASP's r²SCAN, on the same structures, differed from 23 barriers by a mean of 0.005 eV (0.5% of their mean size). The test of a top's order left 13 voids' barriers unchanged, 12 of them in metallic glasses. Three more, in trial cells of nitrides, gave no comparison, as the repeat found a lower start. No larger cell was tried.", "the_host": {"cells": "3 periodic cells with no surface, chosen from four or five for a low energy and no strong Bragg peak, though so small a cell can be partly ordered or demixed. Learned potentials quenched them from the melt (NEP89, under 1 GPa, at about 4 and 60 K/ps). The learned PET-MAD-S 1.6 annealed each briefly and kept whichever of 770 or more local disturbances, swaps of unlike atoms among them, lowered it, and r²SCAN relaxed it to about zero stress. Such a glass can still settle further, and a deposited film can be more porous, less pure or crystalline.", "atoms_in_a_cell": {"Si": 25, "Ta": 75}, "in_r²SCAN_without_spin": {"density_g_cm3": 13.92, "one_cell's_rough_bulk_modulus_GPa": 210, "states_at_the_Fermi_level_per_eV_and_atom": 0.59, "mean_Bader_charges_e": {"Si": -1.31, "Ta": 0.44}}}, "over_the_voids": {"solution_energy_eV": {"count": 6, "mean": {"PBEsol": 1.77, "RPBE": 1.91}, "r²SCAN's_range": [0.6, 2.79], "r²SCAN's_standard_error": 0.35, "methods'_agreement_beyond_0.05_eV": {"on_each_member's_sign": {"agree": 6, "disagree": 0}, "on_each_pair's_order": {"agree": 15, "disagree": 0}}}, "barrier_eV": {"count": 6, "mean": {"r²SCAN": 1.83, "PBEsol": 1.7, "RPBE": 1.64}, "r²SCAN's_range": [0.69], "r²SCAN's_standard_error": 0.43, "methods'_agreement_beyond_0.05_eV": {"on_each_member's_sign": {"agree": 6, "disagree": 0}, "on_each_pair's_order": {"agree": 15, "disagree": 0}}}, "top_over_the_element_eV": {"count": 6, "mean": {"r²SCAN": 3.69, "PBEsol": 3.47, "RPBE": 3.55}, "r²SCAN's_range": [2.15], "r²SCAN's_standard_error": 0.37, "methods'_agreement_beyond_0.05_eV": {"on_each_member's_sign": {"agree": 6, "disagree": 0}, "on_each_pair's_order": {"agree": 14, "disagree": 0, "too_close_to_tell": 1}}}}, "voids": [{"cell": 1, "took_the_site_of_a_host_atom": "Ta", "solution_energy_eV": {"r²SCAN": 2.63, "PBEsol": 2.52, "RPBE": 2.6}, "barrier_eV": {"r²SCAN": 0.97, "PBEsol": 0.95, "RPBE": 0.97}, "top_over_the_element_eV": {"PBEsol": 3.47, "RPBE": 3.57}, "end_over_start_eV": {"r²SCAN": -0.37, "PBEsol": -0.38, "RPBE": -0.39}, "log10_of_the_hop's_rate_per_s": {"100 °C": {"r²SCAN": -0.3, "PBEsol": 0.0, "RPBE": -0.2, "spread": 0.3}, "400 °C": {"r²SCAN": 5.9, "PBEsol": 6.0, "RPBE": 5.9, "spread": 0.1}}, "in_r²SCAN": {"start's_distance_from_the_void_Å": 1.7, "at_the_start": {"neighbours": {"Si": {"count": 1, "shortest_Å": 2.6, "mean_Å": 2.6}, "Ta": {"count": 9, "shortest_Å": 2.75, "mean_Å": 2.94}}, "charge_e": -0.54, "volume_Å³": 20.6, "moment_μB": 0.0}, "host_atoms_displaced_over_1_Å_at_the_start": {"Ta": 1}, "rise_in_the_cell's_pressure_on_insertion_GPa": 3.06, "estimated_change_at_a_relaxed_volume_eV": {"solution_energy": -0.24, "barrier": 0.0}, "at_the_top": {"neighbours": {"Si": {"count": 2, "shortest_Å": 2.53, "mean_Å": 2.61}, "Ta": {"count": 7, "shortest_Å": 2.53, "mean_Å": 2.75}}, "charge_e": -0.66, "volume_Å³": 19.3, "moment_μB": 0.0}, "moving_most_across_the_top": "the guest", "at_the_end": {"neighbours": {"Si": {"count": 1, "shortest_Å": 2.7, "mean_Å": 2.7}, "Ta": {"count": 8, "shortest_Å": 2.61, "mean_Å": 2.84}}, "charge_e": -0.63, "volume_Å³": 19.6, "moment_μB": 0.0}, "jump_Å": 2.6, "neighbours_left_behind": 6, "other_atoms_that_moved_over_1_Å": ["Ta 2.1", "Ta 1.4"], "band": [[0.0, 0.0], [0.4, 0.12], [0.8, 0.4], [1.3, 0.69], [1.5, 0.87], [1.6], [1.9, 1.03], [2.4, 0.47], [2.6, 0.14], [2.6, 0.02], [2.6, -0.21]], "other_bands'_tops_eV": ["1.18", "1.18", "2.24 (unfinished)"], "moved_with_spin": false, "rise_in_the_cell's_pressure_from_start_to_top_GPa": 0.02}}, {"cell": 1, "solution_energy_eV": {"r²SCAN": 2.79, "PBEsol": 2.6, "RPBE": 2.66}, "barrier_eV": {"r²SCAN": 0.69, "PBEsol": 0.65, "RPBE": 0.57}, "top_over_the_element_eV": {"r²SCAN": 3.49, "PBEsol": 3.26, "RPBE": 3.23}, "end_over_start_eV": {"r²SCAN": 0.17, "PBEsol": 0.2, "RPBE": 0.14}, "log10_of_the_hop's_rate_per_s": {"100 °C": {"r²SCAN": 3.5, "PBEsol": 4.0, "RPBE": 5.2, "spread": 1.7}, "400 °C": {"r²SCAN": 8.0, "PBEsol": 8.2, "RPBE": 8.9, "spread": 0.9}}, "in_r²SCAN": {"start's_distance_from_the_void_Å": 1.2, "at_the_start": {"neighbours": {"Si": {"count": 3, "shortest_Å": 2.58, "mean_Å": 2.7}, "Ta": {"count": 7, "shortest_Å": 2.8, "mean_Å": 2.98}}, "charge_e": -0.36, "volume_Å³": 20.0, "moment_μB": 0.0}, "host_atoms_displaced_over_1_Å_at_the_start": {"Ta": 1}, "rise_in_the_cell's_pressure_on_insertion_GPa": 3.1, "estimated_change_at_a_relaxed_volume_eV": {"solution_energy": -0.25, "barrier": -0.01}, "at_the_top": {"neighbours": {"Si": {"count": 3, "shortest_Å": 2.53, "mean_Å": 2.73}, "Ta": {"count": 8, "shortest_Å": 2.74, "mean_Å": 3.01}}, "charge_e": -0.23, "volume_Å³": 19.4, "moment_μB": 0.0, "atoms_near": "Si 0.98 0.71 2.22; Ta 2.02 -0.58 -1.75; Ta 0.18 2.68 0.52; Si -2.75 -0.18 0.30; Ta -0.93 -0.59 -2.62; Ta -1.29 -2.33 1.04; Si 0.01 -2.58 -1.31; Ta -1.64 0.29 2.50; Ta 2.84 1.46 0.35; Ta 2.71 -1.47 1.03; Si 1.71 2.03 -1.93; Ta 0.66 -1.76 2.88; Ta -2.59 2.34 -0.59"}, "moving_most_across_the_top": "the guest", "at_the_end": {"neighbours": {"Si": {"count": 3, "shortest_Å": 2.5, "mean_Å": 2.65}, "Ta": {"count": 8, "shortest_Å": 2.67, "mean_Å": 2.93}}, "charge_e": -0.45, "volume_Å³": 18.8, "moment_μB": 0.0}, "jump_Å": 2.09, "neighbours_left_behind": 3, "other_atoms_that_moved_over_1_Å": ["Ta 1.8", "Ta 1.0"], "band": [[0.0, 0.0], [0.3, 0.37], [0.3, 0.17], [0.4, 0.35], [1.2, 0.71], [1.8, 0.39], [2.1, 0.21]], "other_bands'_tops_eV": ["0.71", "0.71", "1.85 (unfinished)", "2.92 (unfinished)"], "moved_with_spin": false, "rise_in_the_cell's_pressure_from_start_to_top_GPa": 0.08}}, {"cell": 2, "took_the_site_of_a_host_atom": "Si", "barrier_eV": {"PBEsol": 1.67, "RPBE": 1.64}, "end_over_start_eV": {"PBEsol": -0.17, "RPBE": -0.18}, "log10_of_the_hop's_rate_per_s": {"100 °C": {"r²SCAN": -12.4, "PBEsol": -9.7, "RPBE": -9.2, "spread": 3.2}, "400 °C": {"r²SCAN": -0.9, "PBEsol": 0.6, "RPBE": 0.9, "spread": 1.8}}, "host_settled_by_eV": {"r²SCAN": 0.09}, "in_r²SCAN": {"start's_distance_from_the_void_Å": 1.5, "at_the_start": {"neighbours": {"Si": {"count": 2, "shortest_Å": 2.66, "mean_Å": 2.69}, "Ta": {"count": 8, "shortest_Å": 2.75, "mean_Å": 2.9}}, "charge_e": -0.55, "volume_Å³": 20.3, "moment_μB": 0.0}, "host_atoms_displaced_over_1_Å_at_the_start": {"Si": 1}, "rise_in_the_cell's_pressure_on_insertion_GPa": 2.92, "estimated_change_at_a_relaxed_volume_eV": {"solution_energy": -0.22, "barrier": -0.01}, "at_the_top": {"neighbours": {"Si": {"count": 3, "shortest_Å": 2.54, "mean_Å": 2.56}, "Ta": {"count": 7, "shortest_Å": 2.65, "mean_Å": 2.95}}, "charge_e": -0.49, "volume_Å³": 19.4, "moment_μB": 0.0, "atoms_near": "Si 0.80 2.36 0.45; Si -2.54 -0.23 -0.14; Si 1.54 -0.81 -1.94; Ta 2.24 -0.92 1.07; Ta -1.24 -0.97 2.23; Ta -1.26 1.14 -2.18; Ta -1.72 1.99 1.15; Ta -1.25 -2.72 -0.66; Ta 1.62 1.95 -1.88; Si 0.55 -2.96 1.37; Ta 0.73 1.12 3.15"}, "moving_most_across_the_top": "Si, 2.5 Å from the guest", "at_the_end": {"neighbours": {"Si": {"count": 1, "shortest_Å": 2.76, "mean_Å": 2.76}, "Ta": {"count": 9, "shortest_Å": 2.66, "mean_Å": 2.93}}, "charge_e": null, "moment_μB": 0.0}, "jump_Å": 2.52, "neighbours_left_behind": 6, "other_atoms_that_moved_over_1_Å": ["Si 2.8", "Si 2.1"], "band": [[0.0, 0.0], [0.3, 0.2], [0.6, 0.82], [0.8, 1.36], [1.0, 1.34], [1.3, 1.69], [1.6, 1.95], [1.8, 1.8], [2.0, 1.01], [2.3, 0.15], [2.5, -0.22]], "other_bands'_tops_eV": ["2.49 (unfinished)", "2.49 (unfinished)", "2.61 (unfinished)", "2.97 (unfinished)", "3.02 (unfinished)"], "moved_with_spin": false, "rise_in_the_cell's_pressure_from_start_to_top_GPa": 0.04}}, {"cell": 2, "took_the_site_of_a_host_atom": "Si", "solution_energy_eV": {"r²SCAN": 1.09, "PBEsol": 1.17, "RPBE": 1.25}, "end_over_start_eV": {"PBEsol": 2.95, "RPBE": 2.87}, "log10_of_the_hop's_rate_per_s": {"100 °C": {"r²SCAN": -35.8, "PBEsol": -31.5, "RPBE": -30.9, "spread": 4.9}, "400 °C": {"r²SCAN": -13.9, "PBEsol": -11.5, "RPBE": -11.1, "spread": 2.8}}, "in_r²SCAN": {"start's_distance_from_the_void_Å": 1.7, "at_the_start": {"neighbours": {"Ta": {"count": 9, "shortest_Å": 2.68, "mean_Å": 2.84}}, "charge_e": -0.87, "volume_Å³": 21.1, "moment_μB": 0.0}, "host_atoms_displaced_over_1_Å_at_the_start": {"Si": 3}, "rise_in_the_cell's_pressure_on_insertion_GPa": 2.75, "estimated_change_at_a_relaxed_volume_eV": {"solution_energy": -0.2, "barrier": -0.06}, "at_the_top": {"neighbours": {"Si": {"count": 1, "shortest_Å": 2.8, "mean_Å": 2.8}, "Ta": {"count": 10, "shortest_Å": 2.69, "mean_Å": 2.99}}, "charge_e": -0.63, "volume_Å³": 20.8, "moment_μB": 0.0}, "moving_most_across_the_top": "Si, 3.8 Å from the guest", "at_the_end": {"neighbours": {"Si": {"count": 1, "shortest_Å": 2.81, "mean_Å": 2.81}, "Ta": {"count": 10, "shortest_Å": 2.7, "mean_Å": 3.01}}, "charge_e": -0.58, "volume_Å³": 20.8, "moment_μB": 0.0}, "jump_Å": 2.59, "neighbours_left_behind": 3, "other_atoms_that_moved_over_1_Å": ["Ta 1.8", "Ta 1.3"], "band": [[0.0, 0.0], [0.3, 0.38], [0.7, 1.04], [1.2, 2.05], [1.7, 2.81], [2.1, 3.2], [2.4, 3.32], [2.5, 3.13], [2.5, 3.01], [2.5, 3.07], [2.6, 3.05]], "band's_warnings": ["neb_end_point"], "other_bands'_tops_eV": ["3.32", "3.38", "3.47 (unfinished)", "3.99 (unfinished)", "4.33 (unfinished)", "4.62 (unfinished)"], "moved_with_spin": false, "rise_in_the_cell's_pressure_from_start_to_top_GPa": 0.42}}, {"cell": 3, "solution_energy_eV": {"r²SCAN": 0.6, "PBEsol": 0.52, "RPBE": 0.86}, "barrier_eV": {"r²SCAN": 1.56, "PBEsol": 1.56, "RPBE": 1.3}, "top_over_the_element_eV": {"r²SCAN": 2.15, "PBEsol": 2.07, "RPBE": 2.16}, "end_over_start_eV": {"r²SCAN": 1.13, "PBEsol": 1.01, "RPBE": 0.89}, "log10_of_the_hop's_rate_per_s": {"100 °C": {"r²SCAN": -8.1, "PBEsol": -8.1, "RPBE": -4.6, "spread": 3.5}, "400 °C": {"r²SCAN": 1.5, "PBEsol": 1.5, "RPBE": 3.4, "spread": 1.9}}, "in_r²SCAN": {"start's_distance_from_the_void_Å": 3.1, "at_the_start": {"neighbours": {"Ta": {"count": 9, "shortest_Å": 2.67, "mean_Å": 2.88}}, "charge_e": -0.82, "volume_Å³": 21.7, "moment_μB": 0.0}, "host_atoms_displaced_over_1_Å_at_the_start": {"Si": 1, "Ta": 1}, "rise_in_the_cell's_pressure_on_insertion_GPa": 2.35, "estimated_change_at_a_relaxed_volume_eV": {"solution_energy": -0.14, "barrier": -0.09}, "at_the_top": {"neighbours": {"Ta": {"count": 9, "shortest_Å": 2.74, "mean_Å": 2.93}}, "charge_e": -0.79, "volume_Å³": 22.8, "moment_μB": 0.0}, "moving_most_across_the_top": "Ta, 4.8 Å from the guest", "at_the_end": {"neighbours": {"Si": {"count": 1, "shortest_Å": 2.69, "mean_Å": 2.69}, "Ta": {"count": 10, "shortest_Å": 2.76, "mean_Å": 2.93}}, "charge_e": -0.56, "volume_Å³": 19.7, "moment_μB": 0.0}, "jump_Å": 2.88, "neighbours_left_behind": 4, "other_atoms_that_moved_over_1_Å": ["Si 2.5", "Ta 1.8", "Ta 1.5", "Si 1.2", "Si 1.2", "Ta 1.1", "Ta 1.0"], "band": [[0.0, 0.0], [0.1, 0.53], [0.4, 1.17], [1.0, 1.1], [1.4, 0.67], [1.6, 0.87], [1.7, 1.19], [1.8, 1.46], [1.9, 1.06], [2.4, 1.07], [2.9, 0.92]], "other_bands'_tops_eV": ["1.91 (unfinished)", "1.93 (unfinished)", "2.50 (unfinished)", "2.50 (unfinished)", "3.19 (unfinished)"], "moved_with_spin": false, "rise_in_the_cell's_pressure_from_start_to_top_GPa": 0.66}}, {"cell": 3, "took_the_site_of_a_host_atom": "Ta", "barrier_eV": {"PBEsol": 2.08, "RPBE": 2.13}, "end_over_start_eV": {"PBEsol": 0.87, "RPBE": 0.8}, "log10_of_the_hop's_rate_per_s": {"100 °C": {"r²SCAN": -17.7, "PBEsol": -15.2, "RPBE": -15.9, "spread": 2.5}, "400 °C": {"r²SCAN": -3.8, "PBEsol": -2.4, "RPBE": -2.8, "spread": 1.4}}, "in_r²SCAN": {"start's_distance_from_the_void_Å": 1.6, "at_the_start": {"neighbours": {"Si": {"count": 1, "shortest_Å": 2.69, "mean_Å": 2.69}, "Ta": {"count": 8, "shortest_Å": 2.67, "mean_Å": 2.96}}, "charge_e": -0.47, "volume_Å³": 21.3, "moment_μB": 0.0}, "host_atoms_displaced_over_1_Å_at_the_start": {"Si": 1, "Ta": 4}, "rise_in_the_cell's_pressure_on_insertion_GPa": 2.9, "estimated_change_at_a_relaxed_volume_eV": {"solution_energy": -0.22, "barrier": -0.05}, "at_the_top": {"neighbours": {"Si": {"count": 1, "shortest_Å": 2.77, "mean_Å": 2.77}, "Ta": {"count": 8, "shortest_Å": 2.71, "mean_Å": 2.87}}, "charge_e": -0.53, "volume_Å³": 20.3, "moment_μB": 0.0, "atoms_near": "Ta -0.95 -0.56 -2.48; Ta 0.46 1.51 2.24; Ta -1.53 -1.72 1.51; Si 1.03 -2.04 1.56; Ta 2.18 1.76 -0.40; Ta -0.37 2.68 -0.95; Ta 2.14 -1.40 -1.47; Si 1.02 1.03 -2.59; Ta -0.59 -2.76 -0.95; Ta 2.81 -0.12 1.38; Si -1.93 2.20 1.14"}, "moving_most_across_the_top": "Ta, 2.7 Å from the guest", "at_the_end": {"neighbours": {"Si": {"count": 1, "shortest_Å": 2.67, "mean_Å": 2.67}, "Ta": {"count": 10, "shortest_Å": 2.72, "mean_Å": 2.98}}, "charge_e": -0.57, "volume_Å³": 21.0, "moment_μB": 0.0}, "jump_Å": 2.71, "neighbours_left_behind": 5, "other_atoms_that_moved_over_1_Å": ["Ta 2.5", "Si 2.4", "Ta 1.6", "Si 1.5", "Si 1.1"], "band": [[0.0, 0.0], [0.6, 0.34], [1.0, 1.49], [1.2, 1.99], [1.4, 1.99], [1.6, 2.26], [1.8, 2.12], [1.9, 1.98], [1.9, 1.49], [2.3, 0.89], [2.7, 0.51]], "other_bands'_tops_eV": ["2.41 (unfinished)", "2.61 (unfinished)", "2.66 (unfinished)"], "moved_with_spin": false, "rise_in_the_cell's_pressure_from_start_to_top_GPa": 0.3}}], "run_times": ["a search for paths on the learned potential PET-MAD-S 1.6 (101 atoms): 1,834 s on 16 vCPUs (Intel Xeon).", "r²SCAN relaxations and elastic bands in our DFT code, for a guest in a void, 12 runs (101 atoms): 1,051 to 4,995 s each on 16 vCPUs (AMD EPYC, AMD EPYC 9755, Intel Xeon, Intel Xeon 6975P-C).", "searches for saddles and their ends with a learned potential, and not DFT, 7 runs (101 atoms): 23 to 140 s each on one shared H100.", "searches for lower electronic states, and single points in r²SCAN, PBEsol and RPBE, in our DFT code, 6 runs (100 to 101 atoms): 3,467 to 10,379 s each on 16 vCPUs (AMD EPYC, AMD EPYC 9755, Intel Xeon).", "r²SCAN relaxations and elastic bands in our DFT code, for a guest in a void, 3 runs (101 atoms): 45 to 85 s each on one H100.", "a search for paths on the learned potential PET-MAD-S 1.6 (101 atoms): 1,180 s on 4 vCPUs (AMD EPYC).", "searches for lower electronic states, and single points in r²SCAN, PBEsol and RPBE, in our DFT code, 2 runs (100 to 101 atoms): 52 to 142 s each on one H100.", "r²SCAN relaxation of an element's crystal in our DFT code (2 atoms): 33 s on 8 vCPUs (AMD EPYC).", "PBEsol relaxation of an element's crystal in our DFT code (2 atoms): 26 s on 8 vCPUs (AMD EPYC).", "RPBE relaxation of an element's crystal in our DFT code (2 atoms): 28 s on 8 vCPUs (AMD EPYC).", "searches for lower electronic states, and single points in r²SCAN, PBEsol and RPBE, in our DFT code, 2 runs (100 atoms): 44 to 47 s each on one H200."]}